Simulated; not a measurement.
{"formula": "NaCaSiO3(OH)", "space_group": "P2_1", "property": "point defect", "of": {"defect": "Al on Si's site"}, "method": {"name": "HSE06 supercell at one k-point, with the atoms held where r²SCAN left them after a search in PBEsol, and corrected for its size", "program": "VASP 6.6.1, with our DFT code for the band gap and the permittivities, and pydefect 0.10.1 for the correction", "known_error": "Only two deep acceptors' levels were checked, which were 0.06 and 0.13 eV deeper than measured; it binds localised holes less deeply than our study in r²SCAN, by up to 2 eV in the widest gaps."}, "notes": ["Charges from +1 to −1 were calculated, in a supercell of 96 atoms whose images lie 9.8 Å apart. There, at one mean-value k-point, away from Γ, VASP relaxed twelve defect structures with PBEsol, and then, with r²SCAN, the best at each charge that the defect held. A relaxation stops, often at its first step in the second functional, once it is predicted to gain under 4 meV more in the first or 8 meV in the second, and that gain is counted. One that runs out of steps may have up to 50 meV left. The size correction (after Kumagai and Oba) uses a static permittivity of 6.8 to 12.1 by axis.", "Only the nearest neighbours are listed, so longer bonds may be left out.", "The remaining notes are on the crystal's structure and ground state.", "The gap in r²SCAN is typically 20 to 30% too narrow, by our tests."], "caution": "Some of these results are doubtful; see the notes after them.", "structure": {"cell": {"a": 5.4, "b": 7.033, "c": 5.453, "beta": 116.46}, "sites": [["Na", "2a", 0.1376, 0, 0.2572], ["Ca", "2a", 0.504, 0.2516, -0.007], ["H", "2a", 0.4603, 0.268, 0.4639], ["Si", "2a", 0.1566, 0.5116, 0.3737], ["O", "2a", 0.1755, 0.0024, 0.802], ["O", "2a", 0.2651, 0.5047, 0.7032], ["O", "2a", 0.2885, 0.6928, 0.2884], ["O", "2a", 0.2888, 0.315, 0.2948]], "relaxed_in": "r²SCAN", "starting_structure": "a measured one from the Crystallography Open Database"}, "values": {"host_band_gap_eV": 6.29, "stable_charges": [0, -1], "further_charges_may_be_stable": true, "transition_levels": [{"charges": "0/-1", "above_valence_band_eV": 1.03, "below_conduction_band_eV": 5.27}]}, "ground_state": {"method": "r²SCAN", "program": "our DFT code", "energy_above_hull_meV_per_atom": 0, "magnetic_order": "none"}, "notes_on_the_results": {"notes": ["VASP then ran HSE06 on two of the defect's structures and on the perfect cell, with the atoms held. Those are the states that were stable in r²SCAN or might become so, and the hybrid hasn't tested any other charge. The valence-band top is the perfect cell's highest level, moved by r²SCAN's step from its k-point to the true top, and the gap of 6.3 eV is HSE06's by our DFT code.", "As the Fermi level rises through the gap, the defect's charge goes from 0 to −1. (0/−1) lies 1.03 eV above the valence-band top and 5.27 eV below the conduction-band bottom. No positive state was found to be stable in the gap (but no starting structure put a second hole into the first one's distortion).", "Counting from the valence-band top, the study from r²SCAN's energies, in the same gap, has (0/−1) at 1.95 eV. That study's energy at a charge of 0 isn't plain r²SCAN's, whose self-interaction tends to spread a carrier. The trapped hole's energy is taken from its orbital, as calculated in the same structure without that carrier.", "At a charge of −1, it has 4 O at 1.72 to 1.80 Å, where Si had 4 O at 1.61 to 1.70 Å. At a charge of 0, with one unpaired electron and 74% of the atoms' spin on one O, it has 4 O at 1.71 to 1.78 Å, where Si had 4 O at 1.61 to 1.70 Å.", "With self-interaction taken out, the study in r²SCAN traps a hole 1.95 eV from the valence-band top, at a charge of 0. Methods can differ by half an eV or more on such a carrier, even on one structure.", "HSE06 often makes so wide a gap too narrow, by a few tenths of an eV or, in the widest, by over 2 eV, so levels may lie further from one edge or both than is given, and one just inside the true gap may be missed."]}, "run_times": {"this_property": ["Our DFT code, r²SCAN single point (16 atoms, 48 k-points): 11 s on 4 vCPUs (Intel Xeon Platinum 8488C).", "Our DFT code, HSE06 single point with band energies (16 atoms, 32 k-points, bands at 1 k-point): 38 s on 16 vCPUs (AMD EPYC).", "Our DFT code, r²SCAN single point with band energies (16 atoms, 96 k-points, bands at 4 k-points): 22 s on 4 vCPUs (AMD EPYC).", "Our DFT code, r²SCAN DFPT Γ-point phonons, permittivity and Born charges with their ground state (16 atoms, 48 k-points, further k-points of its own for the field's response): 29 s on 16 vCPUs (AMD EPYC).", "pydefect, finite-size charge corrections, 19 runs: 2 to 5 s each on 4 vCPUs, summing to 55 s.", "Its runs, timed or not, include those on the perfect crystal, and the semilocal search for the defect's structures."]}}